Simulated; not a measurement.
{"reaction": "AlH3(NEtMe2) → AlH(NEtMe2) + H2", "what": "Reductive elimination of H–H from (ethyldimethylamine)trihydridoaluminium (DMEAA), in the gas", "ligands": {"NEtMe2": "ethyldimethylamine"}, "about": "Each species is calculated as one uncharged molecule in vacuum, in its lowest form found, whatever its form in a real solid, liquid or vapour. Molecules are chosen to fill series, and some have never been made.", "method": {"program": "The DFT code, in Gaussian basis sets, with all electrons and scalar relativity (X2C).", "structures": "Shapes, conformers and spins were searched with the learned potential OrbMol-v2. The lowest few of each spin were then relaxed in PBE0-D3(BJ), which also gave the harmonic vibrations. That used x2c-TZVPPall on C and H, and the energies' basis on other atoms.", "energies": "Single points on those structures, each with a search for lower electronic states, in x2c-TZVPPall (quadruple zeta from K on) with added diffuse functions, and with no counterpoise correction. Open shells are unrestricted, and so is a singlet where that lowers it. Each species has the spin that is lowest in ωB97M-V, which is the main method. ωB97M(2) is a double hybrid.", "CCSD(T)": "On restricted Hartree–Fock orbitals, in x2c-TZVPPall, plus MP2's change on going to x2c-QZVPPall with added diffuse functions. Hf to Hg instead have cc-pwCVTZ-PP and cc-pwCVQZ-PP, with core potentials. The valence is correlated, with any shells just under it, and the rest is frozen. It isn't extrapolated to a complete basis.", "thermal_terms": "An ideal gas at 1 bar, of rigid rotors with PBE0-D3(BJ)'s unscaled harmonic vibrations. The entropy of modes under about 100 cm⁻¹ is damped by Grimme's formula. Only one conformer counts, so entropies and free energies of floppy molecules are rough. All the methods share these terms, and the spin–orbit shift.", "charges_and_bond_orders": "Intrinsic charges and spin populations come from the DFT code's own form of intrinsic atomic orbitals, and bond orders are Wiberg–Mayer indices in similar orbitals.", "spin_orbit_coupling": "Only degenerate radicals' first-order lowering is counted, from their PBE0 orbitals, or for a free atom from the DFT code's built-in PBE atom."}, "check_against_measurements": "This reaction counts as unchecked, as the check had too few cases like it. On 16 measured enthalpies of reductive elimination (of H2, CH4, SiH4 or a halogen, mostly from groups 13 and 14), ωB97M-V is off by a mean of 11 kJ/mol (3.7%), and passes the marks that were set beforehand.", "check_of_the_search": "Of 139 random reactions that were searched again, with 2.5 times the effort and other random starts, 0 of 263 species and 2 of 32 saddles came out over 4 kJ/mol lower. The largest fall in a barrier was 41 kJ/mol (13%). The reaction enthalpies moved by a mean of 0.1 kJ/mol (0.04%). That leaves out 1 whose repeat hadn't ended.", "products_less_reactants": {"enthalpy_at_298_K_kJ_per_mol": {"ωB97M-V": 182.4, "PBE0-D3(BJ)": 183.6, "r²SCAN-D4": 194.2, "ωB97M(2)": 184.5, "CCSD(T)": 181.6}, "agreement": "The 5 values agree on its sign. They span 13 kJ/mol, or 7% of ωB97M-V's.", "its_parts_kJ_per_mol": {"ωB97M-V electronic energy": 190.2, "spin–orbit shift": 0.0, "PBE0-D3(BJ) zero-point energy": -15.1, "heating to 298 K": 7.4}, "PBE0-D3(BJ)_entropy_at_298_K_J_per_mol_K": 125, "ωB97M-V_Gibbs_energy_at_1_bar_kJ_per_mol": {"298 K": 145, "500 K": 119, "700 K": 93}, "D3(BJ)_dispersion's_part_of_PBE0's_value_kJ_per_mol": 2.2}, "barrier": {"path": "One step, in the reactant's spin, in which a hydrogen moves from the centre to the ligand, which leaves. No other mechanism was searched, and one may be faster.", "search": "It's the lowest found in 32 tries with the learned potential OrbMol-v2, refined in PBE0-D3(BJ). Only the potential's own saddle, which lies close by, was followed downhill to both sides.", "check_against_measurements": "This reaction counts as unchecked, as the check had too few cases like it. A check on 9 measured activation energies (of β-hydride elimination from alkyls of B, Al and Ga, and of the decay of SiH4, Si2H6 and GeH4) missed its marks, as only 5 gave a saddle in PBE0. With ωB97M-V added for such saddles, 9 of the same cases give one, and ωB97M-V is off by a mean of 10 kJ/mol (6.3%), and most on Si2H6, whose saddle lies under its products. Its changes between like molecules are 83% off, and too few are clear for a verdict.", "from_the_separate_reactants_to_the_saddle_without_tunnelling": {"enthalpy_at_298_K_kJ_per_mol": {"ωB97M-V": 273.2, "PBE0-D3(BJ)": 252.9, "r²SCAN-D4": 248.6, "ωB97M(2)": 280.4, "CCSD(T)": 268.1}, "agreement": "The 5 values agree on its sign. They span 32 kJ/mol, or 12% of ωB97M-V's.", "its_parts_kJ_per_mol": {"ωB97M-V electronic energy": 281.6, "spin–orbit shift": 0.0, "PBE0-D3(BJ) zero-point energy": -8.2, "heating to 298 K": -0.3}, "PBE0-D3(BJ)_entropy_at_298_K_J_per_mol_K": -2, "ωB97M-V_Gibbs_energy_at_1_bar_kJ_per_mol": {"298 K": 274, "500 K": 274, "700 K": 274}, "D3(BJ)_dispersion's_part_of_PBE0's_value_kJ_per_mol": -0.1}, "saddle_in_PBE0-D3(BJ)": {"imaginary_wavenumber_cm⁻¹": 1224, "breaking": [{"bond": "Al–H", "length_Å": 1.608, "order": 0.72}, {"bond": "Al–H", "length_Å": 1.81, "order": 0.73}], "forming": [{"bond": "H–H", "length_Å": 1.202, "order": 0.23}], "moving_hydrogen's_intrinsic_charge_e": -0.04, "centre's_intrinsic_charge_e": 0.08, "atoms_Å": "Al 0.000 0.000 0.000; H -0.406 -1.505 0.397; H -0.122 1.225 1.005; H 0.149 -1.139 1.399; C 2.916 0.073 2.007; C 2.863 0.645 0.612; N 2.034 -0.123 -0.354; C 2.440 -1.533 -0.414; C 2.234 0.478 -1.684; H 3.397 0.798 2.666; H 3.495 -0.849 2.054; H 1.909 -0.123 2.380; H 2.440 1.651 0.638; H 3.874 0.721 0.193; H 2.279 -2.003 0.552; H 1.825 -2.043 -1.155; H 3.494 -1.615 -0.698; H 1.629 -0.053 -2.417; H 3.292 0.428 -1.967; H 1.921 1.522 -1.664"}}, "rates": {"method": "Transition-state theory for this one path, with no tunnelling or recrossing. It's capped where the step or its reverse would outrun the collisions of hard spheres 5 Å across. It's the forward rate alone, in the high-pressure limit, so a small molecule at a reactor's pressure can be far slower, and a surface far faster. The rates aren't checked against measurements, and an error of 10 kJ/mol changes one 8-fold at 300 °C. The methods share their entropies, whose error can be tenfold too, and isn't in the spread.", "200 °C": {"log10_of_the_rate_per_s": {"ωB97M-V": -17.2, "PBE0-D3(BJ)": -15.0, "r²SCAN-D4": -14.5, "ωB97M(2)": -18.0, "CCSD(T)": -16.7}, "spread_across_methods_in_powers_of_ten": 3.5, "in_ωB97M-V": {"set_by": "the saddle", "ΔH_kJ_per_mol": 273, "log10_of_the_prefactor_of_exp(−ΔH/RT)_per_s": 12.9}}, "300 °C": {"log10_of_the_rate_per_s": {"ωB97M-V": -11.9, "PBE0-D3(BJ)": -10.0, "r²SCAN-D4": -9.7, "ωB97M(2)": -12.5, "CCSD(T)": -11.4}, "spread_across_methods_in_powers_of_ten": 2.9, "in_ωB97M-V": {"set_by": "the saddle", "ΔH_kJ_per_mol": 272, "log10_of_the_prefactor_of_exp(−ΔH/RT)_per_s": 12.9}}, "400 °C": {"log10_of_the_rate_per_s": {"ωB97M-V": -8.1, "PBE0-D3(BJ)": -6.5, "r²SCAN-D4": -6.2, "ωB97M(2)": -8.7, "CCSD(T)": -7.7}, "spread_across_methods_in_powers_of_ten": 2.5, "in_ωB97M-V": {"set_by": "the saddle", "ΔH_kJ_per_mol": 272, "log10_of_the_prefactor_of_exp(−ΔH/RT)_per_s": 13.0}}}, "species": [{"species": "AlH3(NEtMe2)", "name": "(ethyldimethylamine)trihydridoaluminium (DMEAA)", "formula": "C4H14AlN", "spin": "singlet", "starts_relaxed": {"by the learned potential": 40, "by DFT, until clearly higher": 2}, "in_PBE0-D3(BJ)": {"bonds_to_the_centre": [{"ligand": "H", "count": 3, "distances_Å": {"Al–H": 1.605}, "bond_order": 0.91, "relaxed_force_constant_N_per_m": 190, "ligand's_intrinsic_charge_e": -0.26}, {"ligand": "NEtMe2", "count": 1, "distances_Å": {"Al–N": 2.06}, "bond_order": 0.42, "relaxed_force_constant_N_per_m": 115, "ligand's_intrinsic_charge_e": 0.28}], "angles_degrees": {"H–Al–H": [116, 117], "H–Al–N": [99, 104]}, "centre's_charge_e": {"intrinsic": 0.5, "Bader": 2.27}, "dipole_moment_D": 5.17, "highest_filled_level_eV": -7.27, "orbital_gap_eV": 6.86, "zero_point_energy_kJ_per_mol": 452.9, "entropy_at_298_K_J_per_mol_K": 386, "strongest_harmonic_infrared_bands_[cm⁻¹,km/mol]": [[757, 619], [784, 239], [1824, 592], [1847, 70], [3032, 73]], "atoms_Å": "Al 0.000 0.000 0.000; H -0.655 -0.649 -1.313; H -0.243 1.567 0.247; H 0.055 -0.947 1.291; C 2.912 0.408 1.680; C 2.808 0.899 0.254; N 1.960 0.068 -0.630; C 2.474 -1.302 -0.742; C 1.944 0.688 -1.962; H 3.477 1.139 2.261; H 3.436 -0.545 1.754; H 1.928 0.295 2.135; H 2.369 1.899 0.241; H 3.805 0.967 -0.201; H 2.430 -1.796 0.226; H 1.845 -1.856 -1.438; H 3.506 -1.299 -1.109; H 1.319 0.096 -2.629; H 2.960 0.752 -2.366; H 1.523 1.690 -1.886"}}, {"species": "AlH(NEtMe2)", "name": "(ethyldimethylamine)hydridoaluminium", "formula": "C4H12AlN", "spin": "singlet", "spins_tried": ["singlet", "triplet"], "starts_relaxed": {"by the learned potential": 54, "by DFT, until clearly higher": 5}, "in_PBE0-D3(BJ)": {"bonds_to_the_centre": [{"ligand": "H", "count": 1, "distances_Å": {"Al–H": 1.678}, "bond_order": 0.9, "relaxed_force_constant_N_per_m": 138, "ligand's_intrinsic_charge_e": -0.28}, {"ligand": "NEtMe2", "count": 1, "distances_Å": {"Al–N": 2.21}, "bond_order": 0.39, "relaxed_force_constant_N_per_m": 59, "ligand's_intrinsic_charge_e": 0.24}], "angles_degrees": {"H–Al–N": [84]}, "centre's_charge_e": {"intrinsic": 0.04, "Bader": 0.82}, "dipole_moment_D": 4.89, "highest_filled_level_eV": -4.56, "orbital_gap_eV": 3.57, "zero_point_energy_kJ_per_mol": 411.5, "entropy_at_298_K_J_per_mol_K": 380, "strongest_harmonic_infrared_bands_[cm⁻¹,km/mol]": [[684, 111], [1494, 83], [1557, 553], [2988, 58], [3018, 94]], "atoms_Å": "Al 0.000 0.000 0.000; H 0.294 -1.172 1.165; C -0.245 1.429 2.999; C -1.408 0.515 2.686; N -1.752 0.488 1.256; C -2.668 -0.616 0.982; C -2.359 1.746 0.823; H 0.650 1.120 2.453; H -0.453 2.474 2.766; H -0.011 1.369 4.063; H -1.141 -0.506 2.958; H -2.297 0.804 3.266; H -3.622 -0.482 1.505; H -2.207 -1.550 1.301; H -2.867 -0.664 -0.091; H -1.664 2.570 0.968; H -3.282 1.946 1.381; H -2.584 1.686 -0.241"}}, {"species": "H2", "name": "hydrogen", "formula": "H2", "smiles": "[H][H]", "spin": "singlet"}], "run_times": ["search over shapes, conformers and spins, with the learned potential OrbMol-v2, 3 runs (2 to 20 atoms): 10 to 146 s each on 4 vCPUs (AMD EPYC, Intel Xeon).", "PBE0-D3(BJ) relaxations and vibrations, in the DFT code, 2 runs (18 to 20 atoms): 147 to 208 s each on 8 vCPUs (AMD EPYC, Intel Xeon).", "single points in four functionals, with PBE0's charges and bond orders, in the DFT code, 3 runs (18 to 20 atoms): 98 to 143 s each on 8 vCPUs (AMD EPYC).", "PBE0-D3(BJ) relaxations and vibrations, in the DFT code (2 atoms): 3 s on 4 vCPUs (AMD EPYC).", "single points in four functionals, with PBE0's charges and bond orders, in the DFT code (2 atoms): 10 s on 4 vCPUs (AMD EPYC).", "CCSD(T) in a triple-zeta basis, and MP2 in a quadruple-zeta one, in the DFT code, 3 runs (18 to 20 atoms): 132 to 190 s each on 16 vCPUs (AMD EPYC).", "CCSD(T) in a triple-zeta basis, and MP2 in a quadruple-zeta one, in the DFT code (2 atoms): 3 s on 4 vCPUs (AMD EPYC).", "search for the saddle point, with the learned potential OrbMol-v2 (20 atoms): 492 s on 4 vCPUs (AMD EPYC).", "PBE0-D3(BJ) saddle search and vibrations, in the DFT code (20 atoms): 97 s on 8 vCPUs (AMD EPYC)."]}